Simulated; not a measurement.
{"formula": "Rb3Pr3P4S16", "space_group": "P-1", "property": "point defect", "of": {"defect": "interstitial H"}, "method": {"name": "DD-RSH-CAM supercell at one k-point, with the atoms held where r²SCAN+rVV10 left them after a search in PBEsol, and corrected for its size", "program": "VASP 6.6.1, with our DFT code for the band gap and the permittivities, and pydefect 0.10.1 for the correction", "known_error": "Hydrogen's levels were 0.13 eV from measured ones on average in eight semiconductors, though in wide gaps it came out deep where a shallow state is also seen."}, "notes": ["Charges from +1 to −1 were calculated, in a supercell of 104 atoms whose images lie 12.8 Å apart. There, at one mean-value k-point, away from Γ, VASP relaxed eleven defect structures with PBEsol, and then, with r²SCAN+rVV10, the best at each charge that the defect held. A relaxation stops, often at its first step in the second functional, once it is predicted to gain under 4 meV more in the first or 8 meV in the second, and that gain is counted. One that runs out of steps may have up to 50 meV left. The size correction (after Kumagai and Oba) uses a static permittivity of 6.2 to 9.6 by axis.", "Only its likeliest places were calculated, so a lower one may have been missed. Only the nearest neighbours are listed, so longer bonds may be left out.", "The remaining notes are on the crystal's structure and ground state.", "Pr is calculated as trivalent, with its 4f electrons held in the core, so their moment and levels are left out. Its PAW file is pslibrary's, regenerated with an added f projector that was set by agreement with VASP.", "The gap in r²SCAN+rVV10 is usually too narrow, but the 4f levels that are left out, above all Pr's and Tb's, can really lie inside a wide gap, and make the real one narrower still."], "values": {"host_band_gap_eV": 4.15, "stable_charges": [1, -1], "transition_levels": [{"charges": "+1/-1", "above_valence_band_eV": 2.58, "below_conduction_band_eV": 1.57}]}, "structure": {"cell": {"a": 9.267, "b": 10.505, "c": 14.499, "alpha": 83.52, "beta": 87.93, "gamma": 80.34}, "sites": [["Rb", "2i", 0.1105, 0.1901, 0.2537], ["Rb", "2i", 0.231, 0.4207, 0.6492], ["Rb", "2i", 0.2934, 0.9181, 0.923], ["Pr", "2i", 0.2462, 0.4685, 0.9978], ["Pr", "2i", 0.2571, 0.7193, 0.2644], ["Pr", "2i", 0.2681, 0.9836, 0.5254], ["P", "2i", 0.0329, 0.2791, 0.9021], ["P", "2i", 0.0528, 0.7465, 0.489], ["P", "2i", 0.4944, 0.4281, 0.1848], ["P", "2i", 0.4928, 0.0647, 0.6853], ["S", "2i", 0.0011, 0.6839, 0.9612], ["S", "2i", 0.0589, 0.9133, 0.3959], ["S", "2i", 0.0581, 0.876, 0.1244], ["S", "2i", 0.0752, 0.5581, 0.1751], ["S", "2i", 0.1279, 0.5891, 0.4228], ["S", "2i", 0.1569, 0.2522, 0.4667], ["S", "2i", 0.1799, 0.747, 0.6011], ["S", "2i", 0.252, 0.2593, 0.883], ["S", "2i", 0.2732, 0.0803, 0.7038], ["S", "2i", 0.2862, 0.6311, 0.8281], ["S", "2i", 0.3957, 0.9414, 0.1949], ["S", "2i", 0.3943, 0.2885, 0.1389], ["S", "2i", 0.43, 0.4662, 0.314], ["S", "2i", 0.4436, 0.6016, 0.0959], ["S", "2i", 0.4476, 0.1016, 0.3789], ["S", "2i", 0.4511, 0.7852, 0.4058]], "relaxed_in": "r²SCAN+rVV10", "starting_structure": "a measured one from the Crystallography Open Database"}, "ground_state": {"method": "r²SCAN+rVV10", "program": "our DFT code", "energy_above_hull_meV_per_atom": 0, "magnetic_order_without_4f_moments": "none"}, "notes_on_the_results": {"notes": ["VASP then ran DD-RSH-CAM on three of the defect's structures and on the perfect cell, with the atoms held. Those are the states that were stable in r²SCAN or might become so, and the hybrid hasn't tested any other charge. The valence-band top is the perfect cell's highest level, moved by r²SCAN's step from its k-point to the true top, and the gap of 4.1 eV is DD-RSH-CAM's by our DFT code. The 4f electrons of Pr are held in the core, so any band edge, level or trapping that they would bring is left out. DD-RSH-CAM's share of exact exchange falls from 100% at short range to 23% at long range, which is the inverse of the crystal's electronic permittivity, and is half way between at 0.4 Å.", "As the Fermi level rises through the gap, the defect's charge goes from +1 to −1. (+1/−1) lies 2.58 eV above the valence-band top and 1.57 eV below the conduction-band bottom. It takes more than one electron at once (negative U), and there the charge 0 lies 0.28 eV higher.", "Counting from the valence-band top, the study from r²SCAN+rVV10's energies, in HSE06's gap of 3.3 eV, has (+1/−1) at 1.98 eV. That puts (+1/−1) 1.29 eV below HSE06's conduction-band bottom.", "At a charge of +1, it has 1 S at 1.38 Å. At a charge of −1, it has 1 P at 1.47 Å."]}, "run_times": {"this_property": ["Our DFT code, r²SCAN DFPT permittivity and Born charges with their ground state (52 atoms, 12 k-points, 16-point k-mesh for the field's response in a reduced basis): 17 min on 16 vCPUs (Intel Xeon).", "Our DFT code, RPA@r²SCAN dielectric matrix at one q-point with its ground state (52 atoms, 1 k-point, 5,767 empty bands, 100 eV screening cutoff): 36 min on 16 vCPUs (Intel Xeon).", "Our DFT code, DD-RSH-CAM single point (52 atoms, 4 k-points): 13 min on 32 vCPUs (Intel Xeon).", "Our DFT code, DD-RSH-CAM's screened stand-in single point with band energies (52 atoms, 4 k-points, bands at 3 k-points): 16 min on 32 vCPUs (Intel Xeon).", "Our DFT code, r²SCAN single point, 2 runs (52 atoms): 21 s (8 k-points) and 33 s (32 k-points) on 16 vCPUs (Intel Xeon).", "Our DFT code, r²SCAN single point with band energies, 4 runs (52 atoms): from 17 s (18 k-points, bands at 4 k-points) to 90 s (8 k-points, bands at 41 k-points) on 16 vCPUs (Intel Xeon), summing to 3.5 min.", "Our DFT code, HSE06 single point with band energies (52 atoms, 4 k-points, bands at 3 k-points): 13 min on 32 vCPUs (Intel Xeon).", "Our DFT code, r²SCAN DFPT Γ-point phonons, permittivity and Born charges with their ground state (52 atoms, 12 k-points, 16-point k-mesh for the field's response in a reduced basis): 2.4 h on 16 vCPUs (AMD EPYC).", "pydefect, finite-size charge corrections, 13 runs: 2 s each on 4 vCPUs, summing to 26 s.", "Its runs, timed or not, include those on the perfect crystal, and the semilocal search for the defect's structures."]}}